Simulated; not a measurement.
{"material": "amorphous SiO₂/largely crystalline HfO₂ with an oxide layer of 50% Ce and 50% Dy", "family": "dipole layers between amorphous silica and largely crystalline hafnia", "design": {"dopant": "Ce", "codopant": "Dy", "share": 50}, "added_cations_1e14_per_cm2": {"Ce": 3.63, "Dy": 3.63}, "method": "Learned potentials made this structure. NEP89 quenched the two films, and PET-MAD relaxed them, and then, with every mass set to 25 u, melted the middle of the stack at 5000 K, held it at 3200 K for 4.5 ps, cooled it to 1400 K in 9 ps and then to 100 K, and relaxed it. r²SCAN in our DFT code at 500 eV (PAW, Γ point, dipole correction) then relaxed it for up to 12 steps, towards 0.12 eV/Å. Atoms tagged 0 stayed where the potentials put them, and those tagged 2 moved as one body. The undoped stacks' and crystalline oxides' values were calculated beforehand in our DFT code, with the same PAW files. A threshold shift is the vacuum step of a blank, which is the same stack with a layer of HfO₂, less this stack's. The learned potential is poor for open 4f shells, so it melted Y in place of Dy, and only the DFT relaxation tells the two apart. There Dy is trivalent, with its 4f electrons held in the core, so their levels are left out of the gap.", "check_against_measurements": "This method missed its check: for six elements, differences between mean shifts were 0.32 V off, where 0.25 was allowed and predicting no change gives 0.44. That supports a large change's direction, and not its size. The other quantities are unchecked. No measured shift was compared for Ce. Measured with Dy alone, in other stacks: about −0.25 V from a 1 nm cap, of which an unknown share reached the interface (Van Elshocht et al., Journal of Vacuum Science and Technology B 27, 209, 2009).", "limits": "There is no silicon channel, gate metal or fixed charge, and the layer was put at the interface by hand. The potentials have no explicit long-range electrostatics. PET-MAD's energies favour large dipoles more than r²SCAN's do, so it probably exaggerates differences between layers. The slab's free faces can set its gap. The melt's height is fixed by an assumed volume for each oxide, which the added thickness mostly repeats.", "note": "This is one small glass. Its step scatters from glass to glass by 0.6 to 1.2 V, depending on the layer, so only the mean of many is a prediction. A state's shares are as our DFT code divides it among the atoms, and another division would give other shares.", "caution": "Some of these results are doubtful; see the notes after them.", "zero_of_the_shifts": "The blank only adds HfO₂ to HfO₂, which should shift nothing, yet its vacuum step lies 0.26 ± 0.05 V from that of the stack with no layer, for an unknown cause. So the zero of these shifts is unsure by about that much, and those from the blank were mostly more negative than the measured ones.", "threshold_shift_of_all_cells_V": {"mean": -0.493, "standard_error": 0.064, "cells": 121, "mean_from_the_stack_with_no_layer": -0.224}, "r2SCAN": {"vacuum_step_hafnia_less_silica_eV": -0.184, "slab_gap_eV": 0.604, "highest_filled_state_shares": {"O": 0.96, "Si": 0.0, "Hf": 0.04, "Ce": 0.0, "Dy": 0.0}, "lowest_empty_state_shares": {"O": 0.03, "Si": 0.0, "Hf": 0.0, "Ce": 0.96, "Dy": 0.0}, "threshold_shift_V": -1.461, "largest_force_left_eV_per_angstrom": 0.073, "dopants": {"Ce": {"effective_coordination_number": 4.72, "oxygen_bond_angstrom": 2.216, "share_of_its_oxygens_on_Si": 0.42, "share_of_its_oxygens_on_Hf": 0.42}, "Dy": {"effective_coordination_number": 5.73, "oxygen_bond_angstrom": 2.258, "share_of_its_oxygens_on_Si": 0.36, "share_of_its_oxygens_on_Hf": 0.68}}, "Si_O_Si_bridges": 41, "oxygens_on_one_Si": 14, "O_O_bonds": 0}, "structure_from_the_learned_potentials": {"cell_angstrom": [10.5, 10.5, 30.0], "elements": "O O O O O O Si Si Si O O O Si O Si Si Si Si O O O O O Si O O O Si O O Si O O O Si O O O Si O O Si O O O O O Si Si O Si O O O O O Si O O Si O Si O Si Si Si O O Si O O O O Hf Hf O Hf Hf O O Hf O O O Hf O O O O O O O Hf O Hf O O O O O Hf Hf O O O Hf Hf Hf O Hf O Hf O O O Hf O Hf O O O O O Hf O O O O O Hf O O Hf O Hf O O O Hf O O Hf Hf O O Ce Dy O O O Dy O O O Ce O O O O Dy O Dy O O Ce Ce", "tags": "1100110000001101000110000111010110110110110000010000101110000101010101111222211212222121212221212122212221121111211212122121111222121111111122121111111111111111111111", "positions_angstrom": [[0.962, 6.268, 11.909], [3.148, 5.263, 10.909], [2.245, 6.961, 6.272], [9.739, 0.756, 5.485], [9.926, 1.77, 10.278], [7.638, 0.027, 10.079], [4.377, 3.445, 7.053], [8.325, 4.834, 6.834], [2.793, 5.748, 7.2], [3.972, 4.904, 6.421], [1.731, 2.239, 9.123], [9.006, 8.667, 5.813], [6.3, 0.596, 15.659], [6.212, 8.21, 11.71], [6.05, 4.673, 9.061], [8.669, 0.972, 10.993], [5.438, 9.182, 6.889], [8.047, 7.608, 6.61], [8.058, 1.578, 7.256], [3.656, 2.723, 14.416], [7.477, 10.023, 15.381], [2.16, 9.079, 8.022], [0.265, 2.458, 7.062], [9.608, 6.411, 8.844], [4.755, 3.789, 8.613], [6.852, 3.824, 10.17], [3.918, 9.334, 12.851], [0.058, 9.376, 11.707], [3.973, 8.956, 6.214], [0.827, 7.215, 18.453], [6.451, 1.424, 7.134], [7.748, 2.017, 11.801], [2.234, 4.728, 13.396], [10.213, 9.863, 7.692], [9.849, 6.517, 11.766], [0.957, 3.743, 11.179], [1.187, 9.284, 5.615], [5.497, 5.989, 9.869], [2.657, 3.934, 14.778], [9.506, 5.06, 7.946], [9.351, 5.92, 10.348], [1.859, 4.893, 11.815], [5.422, 9.258, 8.532], [1.712, 4.614, 7.672], [3.032, 2.526, 6.939], [6.487, 8.022, 6.483], [5.645, 2.652, 6.422], [3.909, 6.396, 10.007], [9.346, 2.083, 6.396], [3.34, 6.514, 8.513], [2.411, 8.58, 6.486], [6.914, 4.845, 7.68], [6.537, 4.245, 12.749], [8.411, 7.38, 8.219], [0.611, 9.496, 10.161], [9.499, 0.051, 12.038], [0.99, 2.201, 10.576], [0.404, 7.352, 8.616], [8.251, 6.157, 5.896], [1.647, 2.975, 7.694], [6.047, 0.08, 6.33], [4.78, 8.843, 11.564], [5.942, 1.275, 8.666], [6.556, 3.119, 11.641], [10.173, 9.781, 6.071], [6.073, 10.424, 9.545], [8.738, 3.546, 5.912], [5.002, 10.294, 10.779], [0.667, 8.96, 8.636], [5.126, 2.32, 11.711], [3.764, 7.793, 10.796], [1.476, 3.406, 15.73], [7.383, 1.281, 19.972], [2.101, 4.44, 22.982], [9.098, 4.434, 22.989], [0.349, 0.299, 22.691], [0.354, 7.024, 24.084], [7.45, 8.096, 20.43], [2.662, 8.052, 15.786], [7.352, 5.549, 22.704], [8.028, 3.346, 16.797], [7.352, 0.3, 22.698], [5.603, 5.88, 24.515], [0.333, 3.02, 22.5], [3.85, 1.771, 24.084], [7.566, 9.28, 18.688], [2.099, 0.631, 24.501], [2.112, 4.134, 20.821], [5.598, 3.068, 24.468], [7.941, 4.04, 18.57], [2.109, 8.324, 24.447], [3.868, 8.273, 22.495], [0.345, 1.772, 24.083], [1.392, 10.454, 16.303], [3.859, 7.026, 24.083], [3.294, 6.558, 19.332], [9.105, 8.321, 24.461], [4.12, 9.433, 18.741], [2.105, 5.884, 24.507], [2.093, 3.07, 24.45], [5.604, 9.685, 22.979], [0.224, 8.33, 20.154], [9.101, 0.626, 24.508], [3.854, 0.3, 22.689], [5.609, 8.322, 24.458], [0.277, 3.424, 20.322], [7.206, 8.68, 16.814], [5.604, 4.435, 22.991], [8.891, 7.668, 16.503], [4.02, 8.152, 20.286], [2.087, 8.937, 20.785], [7.218, 3.288, 20.206], [5.596, 0.625, 24.506], [0.598, 3.973, 18.437], [9.125, 7.091, 20.28], [7.348, 1.772, 24.091], [3.359, 3.862, 18.398], [9.1, 9.685, 22.982], [3.877, 1.314, 20.244], [9.107, 5.878, 24.512], [3.858, 3.021, 22.502], [10.4, 9.586, 18.535], [3.856, 5.548, 22.699], [5.298, 6.172, 15.583], [3.525, 4.957, 15.784], [5.683, 9.632, 20.852], [9.021, 4.097, 20.902], [9.092, 3.069, 24.466], [7.346, 3.018, 22.506], [2.102, 9.69, 22.975], [9.153, 9.656, 20.835], [0.35, 5.546, 22.698], [5.404, 0.483, 19.324], [9.577, 8.081, 11.708], [9.052, 0.449, 19.13], [4.923, 0.354, 14.849], [0.418, 7.065, 14.817], [7.104, 6.72, 14.754], [3.934, 3.239, 20.249], [5.579, 4.212, 20.892], [0.348, 8.271, 22.498], [7.356, 7.026, 24.09], [9.102, 6.253, 14.997], [7.358, 8.27, 22.5], [9.205, 4.5, 15.768], [2.106, 5.538, 18.053], [0.492, 8.486, 16.667], [1.2, 9.149, 12.807], [6.671, 2.151, 15.77], [5.86, 0.134, 17.206], [6.593, 6.349, 12.642], [8.938, 5.925, 12.942], [1.92, 1.395, 11.636], [5.588, 2.59, 18.834], [1.154, 1.812, 17.26], [6.236, 4.621, 16.429], [5.809, 7.119, 20.198], [9.11, 1.644, 17.396], [5.427, 7.83, 16.658], [3.693, 9.855, 16.612], [4.579, 6.591, 13.754], [4.683, 3.038, 16.804], [0.126, 1.584, 19.704], [3.25, 1.414, 17.3], [2.42, 7.609, 13.752], [3.8, 1.147, 12.772]]}, "structure_after_r2SCAN": {"cell_angstrom": [10.5, 10.5, 30.0], "elements": "O O O O O O Si Si Si O O O Si O Si Si Si Si O O O O O Si O O O Si O O Si O O O Si O O O Si O O Si O O O O O Si Si O Si O O O O O Si O O Si O Si O Si Si Si O O Si O O O O Hf Hf O Hf Hf O O Hf O O O Hf O O O O O O O Hf O Hf O O O O O Hf Hf O O O Hf Hf Hf O Hf O Hf O O O Hf O Hf O O O O O Hf O O O O O Hf O O Hf O Hf O O O Hf O O Hf Hf O O Ce Dy O O O Dy O O O Ce O O O O Dy O Dy O O Ce Ce", "tags": "1100110000001101000110000111010110110110110000010000101110000101010101111222211212222121212221212122212221121111211212122121111222121111111122121111111111111111111111", "positions_angstrom": [[0.951, 6.303, 11.792], [3.136, 5.236, 10.835], [2.245, 6.961, 6.272], [9.739, 0.756, 5.485], [9.892, 1.775, 10.25], [7.609, 0.038, 10.106], [4.377, 3.445, 7.053], [8.325, 4.834, 6.834], [2.793, 5.748, 7.2], [3.972, 4.904, 6.421], [1.731, 2.239, 9.123], [9.006, 8.667, 5.813], [6.34, 0.636, 15.425], [6.199, 8.256, 11.616], [6.05, 4.673, 9.061], [8.65, 0.986, 11.001], [5.438, 9.182, 6.889], [8.047, 7.608, 6.61], [8.058, 1.578, 7.256], [3.667, 2.782, 14.26], [7.46, 10.021, 15.095], [2.16, 9.079, 8.022], [0.265, 2.458, 7.062], [9.608, 6.411, 8.844], [4.755, 3.789, 8.613], [6.874, 3.816, 10.142], [3.893, 9.324, 12.817], [0.044, 9.388, 11.686], [3.973, 8.956, 6.214], [0.988, 7.303, 18.252], [6.451, 1.424, 7.134], [7.746, 2.038, 11.819], [2.237, 4.797, 13.28], [10.213, 9.863, 7.692], [9.838, 6.546, 11.72], [0.904, 3.768, 11.114], [1.187, 9.284, 5.615], [5.504, 5.99, 9.872], [2.661, 3.985, 14.645], [9.506, 5.06, 7.946], [9.303, 5.919, 10.333], [1.825, 4.914, 11.717], [5.422, 9.258, 8.532], [1.712, 4.614, 7.672], [3.032, 2.526, 6.939], [6.487, 8.022, 6.483], [5.645, 2.652, 6.422], [3.915, 6.389, 9.994], [9.346, 2.083, 6.396], [3.34, 6.514, 8.513], [2.411, 8.58, 6.486], [6.914, 4.845, 7.68], [6.513, 4.289, 12.702], [8.411, 7.38, 8.219], [0.61, 9.522, 10.147], [9.5, 0.072, 12.034], [0.949, 2.212, 10.552], [0.404, 7.352, 8.616], [8.251, 6.157, 5.896], [1.647, 2.975, 7.694], [6.047, 0.08, 6.33], [4.75, 8.854, 11.527], [5.942, 1.275, 8.666], [6.558, 3.142, 11.621], [10.173, 9.781, 6.071], [6.054, 10.427, 9.55], [8.738, 3.546, 5.912], [4.936, 10.315, 10.751], [0.667, 8.96, 8.636], [5.131, 2.34, 11.652], [3.735, 7.777, 10.79], [1.452, 3.424, 15.511], [7.566, 1.37, 19.808], [2.327, 4.523, 22.774], [9.324, 4.517, 22.78], [0.576, 0.381, 22.483], [0.581, 7.106, 23.876], [7.623, 8.181, 20.226], [2.744, 8.032, 15.664], [7.578, 5.632, 22.496], [8.031, 3.382, 16.649], [7.578, 0.383, 22.489], [5.83, 5.963, 24.307], [0.56, 3.103, 22.292], [4.077, 1.853, 23.875], [7.694, 9.39, 18.452], [2.326, 0.713, 24.292], [2.331, 4.177, 20.602], [5.824, 3.151, 24.26], [8.128, 4.168, 18.376], [2.336, 8.406, 24.239], [4.094, 8.355, 22.287], [0.572, 1.855, 23.874], [1.507, 10.461, 16.037], [4.085, 7.108, 23.875], [3.37, 6.655, 19.287], [9.331, 8.404, 24.252], [4.272, 9.536, 18.57], [2.331, 5.966, 24.298], [2.319, 3.153, 24.242], [5.831, 9.768, 22.771], [0.425, 8.437, 19.964], [9.327, 0.708, 24.3], [4.08, 0.383, 22.481], [5.835, 8.405, 24.25], [0.503, 3.401, 20.156], [7.237, 8.741, 16.606], [5.83, 4.517, 22.783], [8.955, 7.758, 16.355], [4.205, 8.248, 20.113], [2.286, 9.073, 20.582], [7.455, 3.373, 20.02], [5.822, 0.708, 24.298], [0.87, 3.915, 18.253], [9.321, 7.215, 20.072], [7.575, 1.854, 23.882], [3.708, 4.08, 18.21], [9.326, 9.767, 22.773], [4.121, 1.43, 20.039], [9.334, 5.961, 24.304], [4.085, 3.104, 22.294], [10.57, 9.678, 18.312], [4.082, 5.63, 22.49], [5.332, 6.22, 15.482], [3.528, 5.016, 15.619], [5.901, 9.71, 20.644], [9.268, 4.148, 20.675], [9.318, 3.151, 24.258], [7.573, 3.101, 22.297], [2.329, 9.772, 22.767], [9.347, 9.75, 20.621], [0.577, 5.629, 22.49], [5.602, 0.563, 19.121], [9.544, 8.105, 11.645], [9.163, 0.479, 18.939], [4.909, 0.43, 14.681], [0.489, 7.001, 14.716], [7.133, 6.8, 14.672], [4.166, 3.353, 20.047], [5.817, 4.296, 20.664], [0.575, 8.354, 22.29], [7.583, 7.108, 23.882], [9.138, 6.284, 14.933], [7.584, 8.352, 22.292], [9.219, 4.513, 15.627], [2.269, 5.606, 17.933], [0.566, 8.528, 16.497], [1.185, 9.116, 12.772], [6.726, 2.182, 15.523], [5.934, 0.171, 16.97], [6.634, 6.399, 12.566], [8.949, 5.946, 12.899], [1.861, 1.419, 11.63], [5.835, 2.619, 18.529], [1.132, 1.815, 17.038], [6.269, 4.662, 16.263], [5.998, 7.22, 19.9], [9.183, 1.683, 17.189], [5.455, 7.881, 16.542], [3.735, 9.911, 16.491], [4.631, 6.623, 13.629], [4.742, 3.038, 16.597], [0.263, 1.604, 19.472], [3.249, 1.495, 17.157], [2.459, 7.563, 13.664], [3.785, 1.163, 12.712]]}, "notes_on_the_results": {"known_limit": "Where our DFT code holds a lanthanide's 4f shell in the core, it uses pslibrary's PAW files with an added f projector. That projector was set by agreement with VASP, so a repeat in VASP isn't wholly independent. "}, "run_times": ["melt and quench of 2 cells with the learned potential PET-MAD, 64 runs (166 atoms): 2,069 to 6,482 s each on 4 vCPUs (AMD EPYC, Intel Xeon).", "r²SCAN relaxation in our DFT code, 128 runs (166 atoms): 449 to 12,205 s each on 16 vCPUs (AMD EPYC, Intel Xeon).", "HSE06 single point in our DFT code, 3 runs (166 atoms): 586 to 864 s each on 16 vCPUs (AMD EPYC, Intel Xeon)."]}